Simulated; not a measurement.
{"formula": "BaLaMnSe3", "space_group": "Cmcm", "property": "magnetic ground state among collinear orders", "method": {"name": "r²SCAN+rVV10", "program": "dft", "known_error": "On metals of V to Ni other than oxides and halides in our tests, it told rightly whether a magnet has a net moment or is an antiferromagnet in 82 of 96, made strong magnets' net moments 14% too large on average, and gave moments to 13 of 22 that have no magnetic order. Its competing phases and elements may have used any of our builds. Put on one zero, their energies agreed within 0.13 meV per atom in nine of ten, but about one magnetic run in fifty ended in another state."}, "notes": ["The moments are spins alone, and a site's is that within a sphere whose radius is about 0.4 of its atom's shortest bond.", "Moments that are too large can reverse the polarisation's sign, as they do in iron.", "In our tests, without rVV10, r²SCAN made most magnetic metals' net moments too large, a few by over half. A weak moment can be several times too large, and even a large one may not be real.", "Without a U, r²SCAN+rVV10 can turn an insulating sulfide or selenide with moments into a metal, as r²SCAN did GaV₄S₈ in our tests, though most such metals had no gap in HSE06 either."], "caution": "Some of these results are doubtful; see the notes after them.", "structure": {"cell": {"a": 4.288, "b": 14.13, "c": 11.225}, "sites": [["Ba", "4c", 0, 0.2576, 0.25], ["La", "4a", 0, 0, 0], ["Mn", "4c", 0, 0.533, 0.25], ["Se", "4c", 0, 0.9307, 0.25], ["Se", "8f", 0, 0.3587, 0.5735]], "relaxed_in": "r²SCAN+rVV10", "starting_structure": "a calculated one from the Open Quantum Materials Database"}, "values": {"magnetic_order": "ferromagnetic", "kind_of_order_is_decided_in_this_method": false, "net_moment_μB_per_formula_unit": 4.05, "magnetisation_T": 0.28, "site_moments_μB": {"La": -0.09, "Mn": 3.9}, "spin_polarisation_at_fermi_level_percent": -85, "list_of_orders": [{"order": "spins opposed in none of the Mn–Mn pairs at 4.29 Å, none at 5.69 Å and all at 7.38 Å", "energy_meV_per_magnetic_atom": -0.5}, {"order": "parallel spins", "energy_meV_per_magnetic_atom": 0}, {"order": "spins opposed in none of the Mn–Mn pairs at 4.29 Å, half at 5.69 Å and half at 7.38 Å", "energy_meV_per_magnetic_atom": 64}, {"order": "spins opposed in none of the Mn–Mn pairs at 4.29 Å, half at 5.69 Å and none at 7.38 Å", "energy_meV_per_magnetic_atom": 65}, {"order": "spins opposed in all of the Mn–Mn pairs at 4.29 Å, all at 5.69 Å and half at 7.38 Å", "energy_meV_per_magnetic_atom": 89}]}, "ground_state": {"method": "r²SCAN+rVV10", "program": "dft", "energy_above_hull_meV_per_atom": 105}, "notes_on_the_results": {"notes": ["By their coarse meshes of k-points, the list's energies can be several meV off.", "The polarisation is averaged over about 0.1 eV, and is negative since it favours the minority spin.", "In a separate calculation of its elastic constants at 0 K, a strain lowered the structure's energy, so it came out mechanically unstable. These values are for it undistorted.", "The magnetic order is undecided, since the lowest states are too close to rank with confidence. One of them has opposed spins and no net moment, and the values are for another.", "This is the lowest state found from ten collinear starts. The list's distances and energies, per Mn, are from rougher runs with fewer k-points, on the structure relaxed from parallel spins. With the full k-points, and relaxed only where that promised a gain, the best other state lies 1.3 meV per Mn higher. The list leaves out further states, from +68 up.", "It isn't a half-metal: the majority spin has a gap of 1.54 eV, but the Fermi level lies 0.22 eV above it."]}}